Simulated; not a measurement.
{"formula": "CdZnS2", "space_group": "Pmc2_1", "property": "Seebeck coefficient against doping and temperature", "of": {"carriers": "electrons"}, "method": {"name": "Boltzmann equation at a constant relaxation time, on r²SCAN's bands with spin–orbit coupling", "program": "The DFT code and BoltzTraP2 26.3.1"}, "notes": ["BoltzTraP2 interpolated the bands from 131 k-points that symmetry leaves distinct, and misses further points near the edges by about 1 meV.", "Each mass is that of one parabolic band with as many electrons and the same conductivity or Seebeck coefficient.", "The values without an axis are for grains of all orientations side by side.", "While one sign of carrier conducts, the coefficient depends on how the relaxation time changes with energy, and not on its length. The second set of values has scattering in proportion to the density of states, which in doped crystals missed measurements by more, nearly always falling short, and sometimes had the wrong sign.", "The highest power factor is sought among the dopings of 10¹⁷ to 10²¹ per cm³ that give the coefficient the carriers' own sign, and leave the Fermi level within 0.5 eV of the gap.", "Doping only moves the Fermi level in the static crystal's bands, which is crude at 10²¹ per cm³. Phonon drag and polarons are left out, and whether the crystal can be so doped or so heated isn't calculated.", "The remaining notes are on the crystal's structure and ground state.", "The gap in r²SCAN is typically 20 to 30% too narrow, by our tests."], "caution": "Some of these results are doubtful; see the notes after them.", "values": {"net_doping_per_cm3": [1e+18, 1e+19, 1e+20, 1e+21], "seebeck_coefficient_microvolt_per_K": {"300 K": [-275, -108, -28, null], "600 K": [-366, -180, -57, null], "900 K": [-421, -230, -83, null]}, "seebeck_coefficient_with_scattering_by_density_of_states_microvolt_per_K": {"300 K": [-225, -72, -11, null], "600 K": [-312, -132, -24, null], "900 K": [-364, -175, -39, null]}, "seebeck_coefficient_by_axis_microvolt_per_K": {"a": {"300 K": [-275, -108, -28, null], "600 K": [-366, -180, -56, null], "900 K": [-421, -230, -83, null]}, "b": {"300 K": [-275, -108, -29, null], "600 K": [-366, -180, -57, null], "900 K": [-421, -230, -84, null]}, "c": {"300 K": [-275, -108, -28, null], "600 K": [-366, -180, -57, null], "900 K": [-421, -230, -83, null]}}, "conductivity_over_relaxation_time_1e18_per_ohm_m_s": {"300 K": [0.15, 1.4, 11, null], "600 K": [0.14, 1.4, 11, null], "900 K": [0.13, 1.3, 11, null]}, "conductivity_over_relaxation_time_by_axis_1e18_per_ohm_m_s": {"a": {"300 K": [0.14, 1.4, 11, null], "600 K": [0.14, 1.3, 11, null], "900 K": [0.13, 1.2, 10, null]}, "b": {"300 K": [0.15, 1.4, 11, null], "600 K": [0.14, 1.3, 11, null], "900 K": [0.13, 1.3, 11, null]}, "c": {"300 K": [0.16, 1.5, 12, null], "600 K": [0.15, 1.5, 12, null], "900 K": [0.14, 1.4, 11, null]}}, "fermi_level_above_the_conduction_band_bottom_eV": {"300 K": [-0.01, 0.08, 0.37, null], "600 K": [-0.09, 0.06, 0.36, null], "900 K": [-0.18, 0.01, 0.35, null]}, "conductivity_mass_in_electron_masses": {"300 K": [0.19, 0.2, 0.25, null], "600 K": [0.2, 0.21, 0.25, null], "900 K": [0.21, 0.22, 0.26, null]}, "seebeck_mass_in_electron_masses": {"300 K": [0.18, 0.18, 0.2, null], "600 K": [0.18, 0.19, 0.21, null], "900 K": [0.19, 0.19, 0.21, null]}, "highest_power_factor_over_relaxation_time_1e10_W_per_m_K2_s": {"300 K": 1.7, "600 K": 4.7, "900 K": 8.4}, "doping_at_that_power_factor_per_cm3": {"300 K": 7e+18, "600 K": 2e+19, "900 K": 4e+19}, "seebeck_coefficient_at_that_power_factor_microvolt_per_K": {"300 K": -131, "600 K": -136, "900 K": -137}, "gap_of_these_bands_eV": 2.0}, "structure": {"cell": {"a": 3.951, "b": 6.937, "c": 6.516}, "sites": [["Cd", "2a", 0, 0.1718, 0], ["Zn", "2b", 0.5, 0.338, 0.4961], ["S", "2a", 0, 0.1803, 0.3903], ["S", "2b", 0.5, 0.3533, 0.8548]], "relaxed_in": "r²SCAN", "starting_structure": "a calculated one from the Alexandria database"}, "ground_state": {"method": "r²SCAN", "program": "dft", "energy_above_hull_meV_per_atom": 13, "magnetic_order": "none"}, "notes_on_the_results": {"notes": ["The bands have a gap of 2.00 eV, against a gap of 2.01 eV without spin–orbit coupling.", "Within 0.3 eV of their bottom, the conduction bands have minima at Γ (one valley).", "A null Seebeck coefficient at one doping is where the Fermi level would lie over 0.5 eV beyond the gap, which wasn't calculated."], "on_the_method": {"known_error": "In our only tests with gaps over 1 eV in r²SCAN, on three oxides and TiCoSb, whose gaps reach 2.2 eV, it fell short of all 14 measured coefficients, typically by a third."}}, "run_times": {"this_property": ["r²SCAN+SOC single point with band energies, 3 runs (8 atoms, 54 k-points): from 16 s (bands at 61 k-points) to 17 s (bands at 52 k-points) on 16 vCPUs (AMD EPYC), summing to 49 s.", "r²SCAN+SOC single point with band energies (8 atoms, 54 k-points, bands at 4 k-points): 22 s on 4 vCPUs (AMD EPYC).", "BoltzTraP2, band interpolation and Boltzmann transport (8 atoms, 14 bands, 131 irreducible k-points): 14 s on 4 vCPUs (AMD EPYC).", "BoltzTraP2, band interpolation and search for valleys (8 atoms, 14 bands, 131 irreducible k-points): 16 s on 4 vCPUs (AMD EPYC).", "Together these used 17 vCPU-minutes."]}}